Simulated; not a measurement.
{"formula": "ScIn3S6", "space_group": "R3", "property": "effective masses", "method": {"name": "r²SCAN without spin–orbit coupling or phonons, as the bare bands' conductivity masses, averaged over each edge's carriers at 300 K", "program": "The DFT code and BoltzTraP2 26.3.1", "known_error": "In our tests against HSE06 with spin–orbit coupling, r²SCAN's mean masses were 8% off for the electrons of 12 semiconductors and 13% off for the holes of nine, which were mostly too light."}, "notes": ["A carrier's mass is the harmonic mean over directions.", "The distance to the next band is the least at one k-point, among the states within 0.1 eV of the edge.", "Coordinates of k are in the reciprocal axes of the conventional cell.", "The remaining notes are on the crystal's structure and ground state.", "The gap in r²SCAN is typically 20 to 30% too narrow, by our tests."], "caution": "Some of these results are doubtful; see the notes after them.", "values": {"electron_mass_mₑ": 0.46, "electron_masses_by_direction_mₑ": {"in the ab plane": 0.39, "along c": 0.78}, "electron_density_of_states_mass_mₑ": 0.6, "effective_density_of_conduction_states_at_300_K_per_cm3": 1.2e+19, "conduction_bottom_at": "zone-boundary point k = (0, 0, 1.5)", "distance_to_the_next_conduction_band_eV": 0.97, "hole_mass_mₑ": 1.4, "hole_masses_by_direction_mₑ": {"in the ab plane": 1.4, "along c": 1.4}, "hole_density_of_states_mass_mₑ": 3.9, "effective_density_of_valence_states_at_300_K_per_cm3": 2e+20, "valence_top_at": "near k = (0.17, 0.13, 0.07)", "distance_to_the_next_valence_band_eV": 0.02}, "structure": {"cell": {"a": 6.57, "c": 17.694}, "sites": [["Sc", "3a", 0, 0, 0], ["In", "3a", 0, 0, 0.2049], ["In", "3a", 0, 0, 0.4971], ["In", "3a", 0, 0, 0.7025], ["S", "9b", 0.0022, 0.701, 0.0978], ["S", "9b", 0.0077, 0.3085, 0.5984]], "relaxed_in": "r²SCAN", "starting_structure": "a calculated one from the Alexandria database"}, "ground_state": {"method": "r²SCAN", "program": "dft", "energy_above_hull_meV_per_atom": 38, "magnetic_order": "none"}, "notes_on_the_results": {"notes": ["HSE06 puts the conduction bottom at Γ, so the electrons' masses may differ from these."]}, "run_times": {"this_property": ["r²SCAN single point with band energies, 3 runs (10 atoms, 50 k-points): from 7 s (bands at 1 k-point) to 19 s (bands at 56 k-points) on 4 vCPUs (AMD EPYC), summing to 34 s.", "r²SCAN single point with band energies, 4 runs (10 atoms, 50 k-points): from 11 s (bands at 320 k-points) to 19 s (bands at 285 k-points) on 16 vCPUs (AMD EPYC), summing to 59 s.", "BoltzTraP2, band interpolation and Boltzmann transport (10 atoms, 6 bands, 577 irreducible k-points): 31 s on 4 vCPUs (Intel Xeon).", "Together these used 20 vCPU-minutes."]}}